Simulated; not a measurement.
{"formula": "Ra2MnThO6", "space_group": "Fm-3m", "property": "magnetic ordering temperature, exchange couplings and magnons", "method": {"name": "r²SCAN+U (U = 1.7 eV on Mn) fit to collinear orders' energies, with a classical Monte Carlo", "program": "The DFT code and UppASD 6.0.2", "known_error": "On oxides and fluorides with a U it was mostly too low, and came within a quarter of the measured ordering temperature for 7 of 9 in our first test but only 1 of 11 in a second, where it gave 0.1 to 2 times the measured one, and it was far too high for a ferromagnetic iodide."}, "notes": ["The couplings are from the energies of collinear orders, with the relaxed crystal held. 10 runs were made, in cells of up to 40 atoms. The k-meshes have 16 to 36 points.", "The Curie–Weiss temperature is much rougher than an ordering temperature, and can have the wrong sign where couplings compete.", "A coupling's neighbours are the number of such pairs that an atom of its first site has, on average.", "With the same couplings, quantum spins S would have mean-field and Curie–Weiss temperatures (S + 1)/S times as large as these classical ones.", "With a U the couplings and magnons may still be too strong. Classical spins order too low, which can hide that in the temperature.", "The values leave out spin–orbit coupling.", "The remaining notes are on the crystal's structure and ground state.", "Nearly all the compounds of Ra from which the hull is built are copies of like elements' compounds, so a missing competing phase is likelier than usual.", "In our tests on oxides, the gap in r²SCAN with a U missed measured ones by 0.5 eV on average, and was about as often too wide as too narrow.", "With spin–orbit coupling a gap in r²SCAN+U is usually too narrow, so it needn't be nearer the real one than the gap without.", "r²SCAN+U can choose the wrong magnetic order, or give one to a crystal that really has none."], "caution": "Some of these results are doubtful; see the notes after them.", "structure": {"cell": {"a": 8.485}, "sites": [["Ra", "8c", 0.25, 0.25, 0.25], ["Mn", "4a", 0, 0, 0], ["Th", "4b", 0.5, 0.5, 0.5], ["O", "24e", 0.2297, 0, 0]], "relaxed_in": "r²SCAN+U (U = 1.7 eV on Mn)", "starting_structure": "a guess, made by putting other elements into another crystal's structure, with its cell estimated from like compounds, by learned potentials and a fit to DFT's volumes"}, "values": {"neel_temperature_K": 10.0, "mean_field_temperature_K": 16, "curie_weiss_temperature_K": -43, "model_keeps_the_order": true, "magnon_bandwidth_meV": 5.0, "mean_spins_with_what_they_induce_μB": {"Mn": 3.0}, "chief_couplings": [{"pair": "Mn–Mn", "distance_Å": 6.0, "neighbours": 12, "spins": "half opposed", "J_meV": -0.59}, {"pair": "Mn–Mn", "distance_Å": 8.48, "neighbours": 6, "spins": "opposed", "J_meV": -0.67}]}, "ground_state": {"method": "r²SCAN+U", "program": "dft", "energy_above_hull_meV_per_atom": 40, "magnetic_order": "antiferromagnetic"}, "notes_on_the_results": {"notes": ["They are fitted to E = −Σ J e·e over pairs of unit vectors, so a positive J favours parallel spins. There are 2 couplings, out to 8.5 Å, which take in those of longer bonds. The fit misses the energies by 0.07 meV per spin, where those energies span 7.6 meV per spin.", "All of one atom's couplings add up to: Mn +4.01 meV. In such a sum each counts as positive where it favours this order. In the model, parallel spins lie 7.5 meV per spin above this order, with the structure held.", "In the model this order is stable against every small turn, so no spiral, canting or other order lies lower.", "The order's stiffness depends on distant couplings, which stand in for all longer ones, so the Monte Carlo's figure is rough. Couplings that oppose this order cancel 47% of those that favour it. The Monte Carlo's figure is sensitive to errors in that share.", "The magnons are from linear spin-wave theory without anisotropy, and long waves travel at 3.7 km/s in the fastest direction and 2.0 in the slowest. But the long waves depend too much on distant couplings for that to be given as a value."]}, "run_times": {"this_property": ["r²SCAN+U single point, 6 runs (spin-polarised): from 43 s (20 atoms, 32 k-points) to 3.1 min (40 atoms, 16 k-points) on 4 vCPUs (Intel Xeon), summing to 8.8 min.", "r²SCAN+U single point, 4 runs (40 atoms, 16 k-points, spin-polarised): 38 to 82 s each on 16 vCPUs (Intel Xeon), summing to 3.6 min.", "UppASD, classical Heisenberg Monte Carlo temperature scan with the model's ground state and spin waves (2 spins and 18 couplings per cell, supercells of some thousands of spins): 29 s on 16 vCPUs (AMD EPYC).", "Together these used 1.7 vCPU-hours."]}}